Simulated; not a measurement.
{"material": "amorphous Si₂₅Te₅₀S₂₅", "nominal_atomic_percent": {"S": 25.0, "Si": 25.0, "Te": 50.0}, "how_its_cells_were_made": "A learned potential (a NEP) cooled 6 melts of about 100 atoms (starting temperature 1200 K) at 0.7 K/ps, under 0.3 GPa, and another, PET-MAD, annealed them. VASP, in r²SCAN+rVV10 without spin, then relaxed each glass's atoms and volume at 0 K. The melts were cooled under a load, which was chosen to bring six trial glasses near their measured densities. So fast a quench leaves more disorder than a real glass has, and the composition may really crystallise or unmix.", "cell": "Number 2 of 6. One cell's values scatter about the glass's.", "atoms_in_the_cell": {"S": 25, "Si": 25, "Te": 50}, "structure": {"method": "A learned potential's quench, last relaxed in r²SCAN+rVV10 by our DFT code.", "cubic_cell_side_angstrom": 15.002, "positions_angstrom": {"S": [[3.44, 4.96, 2.47], [0.31, 1.86, 10.91], [5.81, 3.07, 5.91], [12.8, 12.42, 1.25], [4.64, 8.39, 3.15], [7.0, 2.12, 9.19], [6.58, 11.4, 0.13], [0.75, 11.35, 2.14], [11.04, 6.23, 4.06], [8.05, 14.37, 1.54], [6.68, 4.94, 11.38], [1.5, 13.73, 11.42], [9.83, 9.87, 13.9], [6.99, 11.47, 8.48], [10.54, 14.18, 3.81], [5.29, 10.22, 5.95], [14.84, 11.34, 13.63], [12.76, 3.75, 5.55], [6.47, 3.39, 14.63], [4.84, 1.86, 11.95], [4.46, 0.45, 7.29], [9.51, 10.38, 10.3], [0.94, 14.08, 14.96], [12.51, 2.75, 8.95], [11.0, 7.44, 0.98]], "Si": [[1.39, 12.79, 13.3], [6.34, 1.58, 13.48], [13.78, 11.51, 2.96], [10.75, 4.38, 5.14], [4.3, 1.59, 5.49], [1.79, 5.27, 1.08], [14.63, 14.82, 11.06], [9.89, 7.72, 14.18], [5.74, 3.2, 10.59], [5.61, 11.48, 13.17], [9.91, 6.02, 2.23], [14.62, 2.34, 8.92], [6.27, 13.34, 0.99], [7.67, 4.49, 13.24], [5.35, 8.25, 5.19], [10.64, 10.51, 4.31], [7.46, 11.07, 10.53], [11.4, 12.64, 5.01], [5.36, 2.33, 7.86], [14.79, 12.34, 0.5], [5.63, 9.84, 8.05], [12.93, 4.37, 7.6], [8.68, 13.25, 3.29], [3.24, 6.78, 3.59], [10.8, 10.5, 12.05]], "Te": [[1.48, 7.43, 10.9], [1.52, 0.95, 3.04], [9.56, 4.58, 7.36], [13.88, 2.95, 0.52], [12.84, 9.09, 11.69], [4.86, 0.8, 3.15], [0.42, 4.59, 8.03], [9.28, 9.84, 6.34], [14.18, 10.84, 10.07], [12.81, 14.65, 12.86], [9.9, 3.43, 12.81], [11.51, 6.38, 8.1], [8.9, 14.57, 7.16], [13.86, 0.98, 2.62], [13.34, 5.93, 13.6], [3.16, 11.05, 13.56], [6.57, 7.64, 8.54], [7.75, 7.35, 5.42], [14.56, 5.49, 11.15], [1.45, 3.26, 14.56], [10.9, 6.4, 12.31], [4.73, 13.03, 2.99], [13.85, 13.1, 4.91], [3.81, 6.46, 6.03], [9.27, 2.82, 3.88], [10.98, 13.01, 11.6], [3.38, 6.38, 12.57], [7.53, 6.79, 14.29], [0.36, 0.62, 7.28], [2.33, 7.46, 14.91], [2.24, 11.92, 7.49], [10.14, 3.63, 1.38], [3.47, 10.31, 9.32], [10.65, 12.46, 7.45], [9.07, 10.91, 2.41], [12.76, 9.31, 3.68], [13.17, 9.76, 7.76], [1.03, 7.84, 3.01], [7.17, 13.47, 5.34], [1.62, 10.11, 5.48], [3.87, 3.92, 9.13], [14.6, 5.45, 2.32], [2.0, 2.67, 5.25], [13.6, 14.11, 8.89], [6.64, 13.18, 11.67], [8.62, 0.85, 12.8], [7.57, 6.84, 2.58], [4.84, 14.87, 14.6], [6.15, 9.37, 11.82], [0.33, 8.28, 7.01]]}}, "density": {"method": "The volume that VASP's r²SCAN+rVV10 gave after the learned potential's quench.", "known_error": "It was about 4% under the measured density in 32 chalcogenide glasses and films.", "g_per_cm3": 3.88}, "thermal_conductivity": {"method": "Calculated by the harmonic theory of Allen and Feldman, in r²SCAN+rVV10 without spin, by our plane-wave PAW DFT code. That relaxed the cell's atoms again at its volume, to 0.003 eV/Å, and found its force constants by perturbation theory, at 300 eV and Γ. They were interpolated to 4×4×4 wavevectors, with the long-ranged forces of the Born charges. A mode's diffusivity sums its couplings to the others by the heat flux, and we gave that sum's delta function a Gaussian's standard deviation of 0.47 meV, which is four spacings of the lower half of the modes. The modes have Bose–Einstein statistics, and the structure is frozen at every temperature. Anharmonicity, the long free paths of sound waves, any electrons' heat and a film's interfaces are left out.", "known_error": "It usually reads low, and it failed its check on changes. For about 35 chalcogenide glasses and films at room temperature, it gave a median of about 0.75 of the measured value, and 0.6 to 1.15 for eight in ten. Most bulk selenides read about 0.7, as did Ge₂Sb₂Te₅, the best-measured film, while one laboratory's films and two Te-rich glasses mostly read high. It followed the changes among bulk Ge–Ga–Se glasses, but among like tellurides it did worse than assuming none. Other temperatures are unchecked, and many such glasses soften or crystallise below 600 K.", "at_300_k_w_per_m_k": 0.119, "along_x_y_and_z_at_300_k_w_per_m_k": [0.106, 0.0989, 0.153], "by_temperature_w_per_m_k": {"100 K": 0.105, "150 K": 0.112, "200 K": 0.115, "250 K": 0.118, "300 K": 0.119, "400 K": 0.121, "500 K": 0.121, "600 K": 0.122}}, "dielectric_response": {"method": "Perturbation theory in r²SCAN+rVV10 by our DFT code, on one shifted k-point, with the ions' part from the harmonic modes at Γ. One soft mode can dominate that part in a cell.", "known_error": "These weren't checked against measurements, and defect levels in a quenched cell's gap can inflate them. In 99 chalcogenide cells the electronic constant was a median 6% above that of a method in VASP, and the static one 9%.", "electronic_dielectric_constant": 7.37, "static_dielectric_constant": 10.8, "mean_born_charges_e": {"S": -1.62, "Si": 2.32, "Te": -0.35}}, "run_times": ["r²SCAN+rVV10 relaxation, perturbation theory with a field and Allen–Feldman sums in our DFT code (100 atoms): 999 s on 16 vCPUs (AMD EPYC)."]}